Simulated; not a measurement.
{"formula": "La4RuTe3", "space_group": "P2/c", "property": "electric field gradients and quadrupole couplings", "method": {"name": "r²SCAN+rVV10", "program": "dft", "known_error": "In our tests on 74 crystals, 83 quadrupole couplings of various elements lay typically 10% from the measured ones, and within 25% four times in five, though small ones can be far off."}, "notes": ["The gradients are for atoms at rest. Vzz is the tensor's principal value of largest size. A coupling is the size of eQVzz/h, for the isotope's tabulated quadrupole moment Q (Stone, IAEA, INDC(NDS)-0833, 2021). A site's number counts its element's sites in the structure's order.", "Spin–orbit coupling is left out, which can move the gradients at and beside Te. In our tests it moved some heavy elements' by next to nothing, and Bi's in Bi₂Se₃ by over half."], "caution": "Some of these results are doubtful; see the notes after them.", "values": {"sites": {"La1": {"Vzz_1e21_V_per_m2": -5.38, "asymmetry": 0.39, "Vzz_axis": "at 82° to its shortest bond (to Ru)", "isotope": "139La", "quadrupole_coupling_size_MHz": 26.8, "highest_NQR_line_MHz": 5.65}, "La2": {"Vzz_1e21_V_per_m2": 10.4, "asymmetry": 0.26, "Vzz_axis": "towards a neighbouring Ru", "isotope": "139La", "quadrupole_coupling_size_MHz": 51.7, "highest_NQR_line_MHz": 11.0}, "Ru": {"Vzz_1e21_V_per_m2": -22.1, "asymmetry": 0.04, "isotope": "101Ru", "quadrupole_coupling_size_MHz": 246, "highest_NQR_line_MHz": 73.8}, "Te1": {"Vzz_1e21_V_per_m2": 4.59, "asymmetry": 0.42}, "Te2": {"Vzz_1e21_V_per_m2": 6.27, "asymmetry": 0.24}, "Te3": {"Vzz_1e21_V_per_m2": -7.65, "asymmetry": 0.01}}}, "structure": {"cell": {"a": 8.048, "b": 9.013, "c": 7.738, "beta": 110.48}, "sites": [["La", "4g", 0.2183, 0.1068, 0.4901], ["La", "4g", 0.2196, 0.3355, 0.9592], ["Ru", "2e", 0, 0.8644, 0.25], ["Te", "2e", 0, 0.3805, 0.25], ["Te", "2f", 0.5, 0.1236, 0.25], ["Te", "2f", 0.5, 0.6201, 0.25]], "relaxed_in": "r²SCAN+rVV10", "starting_structure": "a calculated one from the Alexandria database"}, "ground_state": {"method": "r²SCAN+rVV10", "program": "dft", "energy_above_hull_meV_per_atom": 17, "magnetic_order": "none"}, "notes_on_the_results": {"notes": ["At Ru, Te1, Te2 and Te3, a coarser mesh of k-points may change the gradient by up to a quarter, or by 0.04 × 10²¹ V/m² where it is small."]}, "run_times": {"this_property": ["r²SCAN+rVV10 single point with electric field gradients, 2 runs (16 atoms): 33 s (180 k-points) and 60 s (392 k-points) on 16 vCPUs (AMD EPYC)."]}}